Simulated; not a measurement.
{"formula": "FrLaS2", "space_group": "P6_3/mmc", "property": "relaxed structure and formation energy", "method": {"name": "r²SCAN+rVV10", "program": "dft", "known_error": "On compounds with a large volume per atom in our tests, it missed measured formation enthalpies by 0.06 eV per atom and volumes by 1.7% on average."}, "notes": ["A learned potential took the relaxation's first steps, and DFT finished it. No distortion of lower symmetry was looked for, except any that an order of spins or orbitals brings, so the crystal may be unstable against one.", "The values with spin–orbit coupling rest on a further run, with no atom moved. All the others leave it out.", "The hull is built from a list of measured and predicted phases of these elements, in the same method. Most of those were relaxed by a learned potential and then loosely by DFT, which in a few left the potential's cell as it was.", "Nearly all the compounds of Fr from which the hull is built are copies of like elements' compounds, so a missing competing phase is likelier than usual.", "Francium has no stable isotope, so this crystal is radioactive.", "The gap in r²SCAN+rVV10 is typically 20 to 30% too narrow, by our tests."], "caution": "Some of these results are doubtful; see the notes after them.", "structure": {"cell": {"a": 4.319, "c": 16.358}, "sites": [["Fr", "2c", "1/3", "2/3", 0.25], ["La", "2a", 0, 0, 0], ["S", "4f", "1/3", "2/3", 0.5926]], "relaxed_in": "r²SCAN+rVV10", "before_relaxation": {"source": "a guess, made by putting other elements into another crystal's structure, with its cell estimated from like compounds, by learned potentials and a fit to DFT's volumes", "space_group": "P6_3/mmc", "cell": {"a": 4.361, "c": 16.303}, "sites": [["Fr", "2c", "1/3", "2/3", 0.25], ["La", "2a", 0, 0, 0], ["S", "4f", "1/3", "2/3", 0.5942]]}}, "values": {"formation_energy_eV_per_atom": -2.151, "energy_above_hull_meV_per_atom": 0, "band_gap_eV": 2.8, "gap_is_direct": false, "least_direct_gap_eV": 2.98, "density_g_per_cm3": 5.36, "volume_Å3_per_atom": 33.03, "magnetic_order": "none", "formation_energy_with_spin_orbit_eV_per_atom": -2.155, "band_gap_with_spin_orbit_eV": 2.73, "least_direct_gap_with_spin_orbit_eV": 2.88, "dimensions_of_bonding": 3, "is_polar": false, "nearest_neighbours_Å": {"La–S": 2.92, "Fr–S": 3.58}, "neighbours": {"Fr": "6 S at 3.58 Å [FrS₆ trigonal prism]", "La": "6 S at 2.92 Å [LaS₆ octahedron, angles 85 to 95°]", "S": "3 La at 2.92 Å and 3 Fr at 3.58 Å"}, "lowest_mixture_of_other_formulas": [{"formula": "La2S3", "space_group": "Pnma", "share_of_atoms": 0.625, "formation_energy_eV_per_atom": -2.538, "structure_is_from": "the Materials Project"}, {"formula": "Fr2S", "space_group": "Pnma", "share_of_atoms": 0.375, "formation_energy_eV_per_atom": -1.187, "structure_is_by_analogy": true}], "energy_above_that_mixture_meV_per_atom": -120}, "notes_on_the_results": {"notes": ["Through its 6 S, La shares edges with 6 La. That count leaves out Fr.", "The formation energy is relative to bcc Fr (a calculated form, as the solid has never been made), double hcp La and orthorhombic S₈.", "Another structure of this formula, one built by analogy with a form of CsLaS₂, in space group R-3m, lies 2 meV per atom above the crystal, which counts as a tie, and has nearly the same volume.", "The relaxed crystal is itself among the listed phases, one built by analogy with a form of CsPrS₂.", "No moments survive from a start with parallel spins.", "The band gap is indirect, from Γ to M. The least direct gap lies at M."]}, "run_times": {"relaxation_and_ground_state": ["The learned potential PET-MAD, first guess at the structure, which DFT may not use (8 atoms): 10 s on 4 vCPUs (AMD EPYC).", "r²SCAN+rVV10 single point, 3 runs (8 atoms): from 19 s (50 k-points) to 48 s (54 k-points, spin-polarised) on 4 vCPUs (Intel Xeon), summing to 93 s.", "r²SCAN+rVV10 relaxation (8 atoms, 54 k-points, 4 steps): 98 s on 4 vCPUs (Intel Xeon).", "r²SCAN+rVV10 single point with band energies, 2 runs (8 atoms, 54 k-points): 18 s (bands at 8 k-points) and 34 s (bands at 47 k-points) on 4 vCPUs (Intel Xeon).", "r²SCAN+rVV10+SOC single point with band energies (8 atoms, 50 k-points, bands at 10 k-points): 36 s on 16 vCPUs (Intel Xeon).", "Together these used 26 vCPU-minutes."]}}